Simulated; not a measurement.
{"formula": "Na2InUTe4", "space_group": "P2/m", "property": "magnetic ground state among collinear orders", "method": {"name": "r²SCAN+rVV10", "program": "dft", "known_error": "On compounds of Ce, Yb and the actinides in our tests, it told rightly whether a magnet has a net moment or is an antiferromagnet in 29 of 41, and gave moments to 30 of 43 that have no magnetic order. Its competing phases and elements may have used any of our builds. Put on one zero, their energies agreed within 0.13 meV per atom in nine of ten, but about one magnetic run in fifty ended in another state."}, "notes": ["The moments are spins alone, and a site's is that within a sphere whose radius is about 0.4 of its atom's shortest bond.", "A label such as Te2 counts that element's sites, in the structure's order.", "The values with spin–orbit coupling rest on a further run, with no atom moved and the spins started along c. All the others leave it out. A small change in an actinide's spin doesn't show that the coupling matters little.", "A partly filled 5f shell has several states in r²SCAN, and a calculation can end in one that is up to 0.1 eV per atom above the lowest, with another gap and another ranking of the magnetic orders. In our tests, r²SCAN's volumes for metals with moments on uranium ran from 4% too small to 7% too large.", "The moments on uranium are the spins alone, without the orbital moment, which opposes the spin and is usually as large or larger. The real moments on uranium, and their order, may be quite different, and in many such metals they vanish.", "DFT can miss strong correlation in the 5f bands of uranium, so the real states at the Fermi level may be quite different.", "r²SCAN+rVV10 can give a metal moments that are too large, or that the real one lacks, and can choose the wrong order."], "caution": "Some of these results are doubtful; see the notes after them.", "structure": {"cell": {"a": 7.862, "b": 4.338, "c": 7.781, "beta": 108.98}, "sites": [["Na", "1a", 0, 0, 0], ["Na", "1f", 0, 0.5, 0.5], ["In", "1e", 0.5, 0.5, 0], ["U", "1g", 0.5, 0, 0.5], ["Te", "2m", 0.271, 0, 0.7644], ["Te", "2n", 0.2588, 0.5, 0.2523]], "relaxed_in": "r²SCAN+rVV10", "starting_structure": "a calculated one from the Alexandria database"}, "values": {"magnetic_order": "antiferromagnetic", "kind_of_order_is_decided_in_this_method": false, "net_moment_μB_per_formula_unit": 0.0, "site_moments_μB": {"U": [2.54, -2.54], "Te2": [0.06, -0.06]}, "with_spin_orbit": {"sizes_of_spin_moments_μB": {"U": 2.37}}, "without_it_on_the_same_k_points": {"sizes_of_spin_moments_μB": {"U": 2.52}}, "list_of_orders": [{"order": "the ground state's order (spins opposed in none of the U–U pairs at 4.35 Å, all at 7.79 Å and all at 7.83 Å)", "energy_meV_per_magnetic_atom": -10.5}, {"order": "spins opposed in none of the U–U pairs at 4.35 Å, all at 7.79 Å and none at 7.83 Å", "energy_meV_per_magnetic_atom": -4.3}, {"order": "parallel spins", "energy_meV_per_magnetic_atom": 0}, {"order": "spins opposed in none of the U–U pairs at 4.35 Å, none at 7.79 Å and all at 7.83 Å", "energy_meV_per_magnetic_atom": 18.4}, {"order": "spins opposed in all of the U–U pairs at 4.35 Å, none at 7.79 Å and all at 7.83 Å", "energy_meV_per_magnetic_atom": 35}]}, "ground_state": {"method": "r²SCAN+rVV10", "program": "dft", "energy_above_hull_meV_per_atom": 35}, "notes_on_the_results": {"notes": ["By their coarse meshes of k-points, the list's energies can be several meV off.", "The magnetic order is undecided, since the lowest states are too close to rank with confidence. One of them has a net moment of 2.7 μB per formula unit, and the values are for another. Spins are parallel out to 4.34 Å, and opposed in all of the U–U pairs at 7.78 Å and in all at 7.86 Å. The spins form alternating (1 0 −1) layers, 6.4 Å apart.", "This is the lowest state found from nine collinear starts. The list's distances and energies, per U, are from rougher runs with fewer k-points, on the structure relaxed from parallel spins. With the two compared states relaxed and with the full k-points, this state lies 3.6 meV per U below parallel spins. The list leaves out further states, from +36 up."]}}